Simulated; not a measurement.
{"formula": "Mg2HgS3", "space_group": "Fdd2", "property": "second-order optical susceptibility", "method": {"name": "r²SCAN perturbation theory to third order, for the electrons at low frequency with the ions held", "program": "The DFT code, with our own scripts for the figures over directions", "known_error": "In our tests on 17 crystals with gaps over 1.5 eV in r²SCAN, a main entry was typically 15% from the one measured with infrared light and at worst 3 times it, in NaNO₂, and small entries were far rougher."}, "notes": ["The response has local fields but no excitons, and keeps r²SCAN's own gap, which is about 2.2 eV on its k-mesh, though a mesh can miss the band edges.", "d is half of χ⁽²⁾, in Voigt's notation with x, y and z along a, b and c. Symmetry, and Kleinman's at low frequency, gives the entries that aren't listed, and all change sign in the inverted crystal.", "A powder's d is Kurtz and Perry's root mean square over orientations, which ignores phase matching. The largest d is a size, without its sign.", "Miller's ratio is the powder's d over the cube of the mean linear susceptibility.", "A direction in square brackets is a lattice vector's.", "The tests that give the known error had no compound of Hg.", "The values leave out spin–orbit coupling.", "The remaining notes are on the crystal's structure and ground state.", "The gap in r²SCAN is typically 20 to 30% too narrow, by our tests."], "structure": {"cell": {"a": 8.116, "b": 24.353, "c": 11.504}, "sites": [["Mg", "8a", 0, 0, 0], ["Mg", "8a", 0, 0, 0.4986], ["Mg", "16b", 0.0015, 0.1657, 0.4978], ["Hg", "16b", 0.0004, 0.3312, 0.4989], ["S", "16b", 0, 0.2455, 0.3684], ["S", "16b", 0.0102, 0.0811, 0.875], ["S", "16b", 0.0092, 0.4173, 0.8775]], "relaxed_in": "r²SCAN", "starting_structure": "a calculated one from the Alexandria database"}, "values": {"powder_d_pm_per_V": 10.4, "largest_d_with_pump_and_harmonic_polarised_alike_pm_per_V": 14.4, "light_polarised_for_that_d": "along [201]", "d_pm_per_V": {"d31": 12.3, "d32": -12.3, "d33": 0.86}, "refractive_indices_for_light_polarised": {"along a": 2.211, "along b": 2.198, "along c": 2.204}, "miller_ratio_pm_per_V": 0.181}, "ground_state": {"method": "r²SCAN", "program": "dft", "energy_above_hull_meV_per_atom": 34, "magnetic_order": "none"}, "run_times": {"this_property": ["r²SCAN DFPT Raman tensors and χ⁽²⁾ with their ground state (24 atoms, 4×4×4 k-mesh, 6×6×6 k-mesh for the density and further k-points of its own for the field's response): 5.2 min on 16 vCPUs (AMD EPYC)."]}}